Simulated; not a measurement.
{"material": "LaNiSn", "space_group": "Pnma (62)", "method": "Plane-wave PAW DFT in our DFT code, on a perfect, fully ordered crystal, which may really be disordered, or stable only at another pressure or temperature. The main method, r²SCAN, relaxed it at 0 K within its space group, and searched its primitive cell for a lower electronic or magnetic state. Its Fermi surface is in r²SCAN, PBEsol, LAK (the meta-GGA of Lebeda, Aschebrock and Kümmel), HSE06 and r²SCAN with spin–orbit coupling, all from that structure and any moments, with no further search. Spin–orbit coupling is left out unless it's named. The interpolated bands were cut into sheets at a row of energies, for a thermal mean at 295 K, and Chambers's formula was summed over the electrons' semiclassical orbits on them, without magnetic breakdown. Except in any section on phonons, the scattering isn't calculated. Every state is assumed to have either the same mean free path λ or the same relaxation time, whose size then cancels from the weak-field Hall coefficient. In r²SCAN with spin–orbit coupling the sheets are the program's coarser ones, since the run with the usual ones failed. The Hall tensors for assumed scattering in r²SCAN with spin–orbit coupling, at 295 K, and any bands' parts of them, come instead from further runs, in which our own code summed the weak-field limit of Chambers's formula over the sheets' triangles, with no orbits. Those sheets were cut at the usual accuracy.", "definitions": "The Hall tensor R is that of E = (R B) × J, and is negative for electrons. Its mean is a third of its trace. The Hall density is 1/|eR|, from that mean, and counts the carriers only for a single round pocket. ρλ is the resistivity times an equal path, and its mean is that of the mean conductivity. The Hall mobility is the size of the mean R over the mean resistivity, so in an anisotropic metal it mixes directions. It's left out where the anisotropy is extreme, or puts it above the mobility for every choice of axes. The ballistic conductance is per area of the named plane. x lies along a, y in the plane of a and b, and z at right angles to both.", "tests": "Our tests, as shares of a Hall tensor's largest component (or of 0.5e-10 m³/C, if that is more), for assumed scattering: in the main method, finer meshes and sheets moved about 4,000 metals' tensors at 0 K by a median 0.3%, about one in 100 by over 10%, and the worst by 56%. Our own sum over the triangles stands in for the orbits where the usual sheets failed, where ρλ differs over tenfold between directions, or where the tensors at 0 and 295 K lie very far apart. In PBEsol, VASP with BoltzTraP2 repeated 131 cells of up to 8 atoms within a median 2.5% for equal paths and 5% for equal times, though a tenth were over about 20% off, and the worst 73%. The finer settings moved the mean transverse magnetoresistance at 100 T nm by a median 0.3% of itself and up to 20%, where it's over 0.001%. HSE06's k-mesh is twice as coarse as the others', and neither it nor the phonons' meshes were tested.", "lab_check": "Our Hall coefficients missed their lab check, which was fixed beforehand for equal paths. In 15 nonmagnetic compounds at room temperature, two of them silicides and none an aluminide, the main method's differed from the measured ones by a median 59%, with one sign wrong, and 5 of 14 elements' signs were wrong too. For equal times the compounds' differed by 57%, with no sign wrong. With the phonons' own scattering they differed by 39%, with no sign wrong, in the 14 that gave a value. Most of the measurements are of films or were read off figures, and three doubtful ones were left out. Other studies of three of our worst misses, which we looked for only afterwards, differ from those used by up to tenfold and lie nearer to ours, so these figures may overstate our errors up to twofold.", "series": ["Crystals in Pnma with 4 Ni, 4 Sn and 4 X in the primitive cell: Hall coefficients", "Crystals in Pnma with 4 La, 4 Sn and 4 X in the primitive cell: Hall coefficients"], "doubts": ["Some of these results are doubtful; see the notes after them."], "with_the_phonons'_scattering": "Its phonons weren't calculated, so its stability is unchecked too.", "Hall_coefficient_at_295_K_for_assumed_scattering_1e-10_m3_C": {"r²SCAN": {"equal_mean_free_paths": {"field along a": 4.91, "field along b": 3.34, "field along c": 0.508, "mean": 2.92}, "equal_relaxation_times": {"field along a": 6.83, "field along b": 3.56, "field along c": 1.72, "mean": 4.04}}, "PBEsol": {"equal_mean_free_paths": {"field along a": 4.4, "field along b": 2.35, "field along c": 1.45, "mean": 2.74}, "equal_relaxation_times": {"field along a": 6.71, "field along b": 2.56, "field along c": 2.69, "mean": 3.98}}, "LAK": {"equal_mean_free_paths": {"field along a": 5.36, "field along b": 4.0, "field along c": 0.09, "mean": 3.15}, "equal_relaxation_times": {"field along a": 6.94, "field along b": 3.8, "field along c": 1.44, "mean": 4.06}}, "HSE06": {"equal_mean_free_paths": {"field along a": 5.71, "field along b": 4.85, "field along c": 0.046, "mean": 3.53}, "equal_relaxation_times": {"field along a": 7.08, "field along b": 5.46, "field along c": 0.778, "mean": 4.44}}, "r²SCAN with spin–orbit coupling": {"equal_mean_free_paths": {"field along a": 4.9, "field along b": 3.81, "field along c": 0.177, "mean": 2.96}, "equal_relaxation_times": {"field along a": 6.86, "field along b": 4.01, "field along c": 1.43, "mean": 4.1}}}, "its_mean_for_equal_paths": {"sign": "All 5 methods with a value have it positive, though they share that assumption.", "range_across_methods_1e-10_m3_C": 0.79, "as_percent_of_their_mean_size": 26.0}, "from_that_mean": {"r²SCAN": {"sign": "as of holes", "Hall_density_1e22_per_cm3": 2.14, "Hall_density_per_atom": 0.48, "Hall_mobility_for_each_nm_of_path_cm2_V_s": 1.29}, "PBEsol": {"sign": "as of holes", "Hall_density_1e22_per_cm3": 2.28, "Hall_density_per_atom": 0.512, "Hall_mobility_for_each_nm_of_path_cm2_V_s": 1.26}, "LAK": {"sign": "as of holes", "Hall_density_1e22_per_cm3": 1.98, "Hall_density_per_atom": 0.445, "Hall_mobility_for_each_nm_of_path_cm2_V_s": 1.34}, "HSE06": {"sign": "as of holes", "Hall_density_1e22_per_cm3": 1.77, "Hall_density_per_atom": 0.396, "Hall_mobility_for_each_nm_of_path_cm2_V_s": 1.54}, "r²SCAN with spin–orbit coupling": {"sign": "as of holes", "Hall_density_1e22_per_cm3": 2.11, "Hall_density_per_atom": 0.473, "Hall_mobility_for_each_nm_of_path_cm2_V_s": 1.28}}, "by_band_in_r²SCAN_for_equal_paths": {"about": "The bands near the Fermi level, upwards in energy, but for those with next to no part. Two that a screw axis sticks together on a face of the zone count as one.", "bands": [{"percent_of_the_conductivity": 51.6, "part_of_the_mean_Hall_coefficient_1e-10_m3_C": 7.48}, {"percent_of_the_conductivity": 48.4, "part_of_the_mean_Hall_coefficient_1e-10_m3_C": -4.55}]}, "magnetoresistance": {"about": "The rise of the resistivity in a field, in % and to no finer than 0.001, for equal paths. It depends only on the field times the path. A mean is over fields and currents along x, y and z. These values have no lab check.", "transverse_mean": {"r²SCAN": {"100 T nm": 2.3, "1000 T nm": 57.0}, "PBEsol": {"100 T nm": 2.7, "1000 T nm": 64.0}, "LAK": {"100 T nm": 2.1, "1000 T nm": 54.0}, "HSE06": {"100 T nm": 2.3, "1000 T nm": 55.0}, "r²SCAN with spin–orbit coupling": {"100 T nm": 3.0, "1000 T nm": 67.0}}, "longitudinal_mean": {"r²SCAN": {"100 T nm": 1.4, "1000 T nm": 27.0}, "PBEsol": {"100 T nm": 1.4, "1000 T nm": 27.0}, "LAK": {"100 T nm": 1.3, "1000 T nm": 26.0}, "HSE06": {"100 T nm": 1.4, "1000 T nm": 23.0}, "r²SCAN with spin–orbit coupling": {"100 T nm": 1.2, "1000 T nm": 21.0}}, "in_r²SCAN_at_100_T_nm": {"field along x": {"current along x": 0.57, "current along y": 1.8, "current along z": 3.2}, "field along y": {"current along x": 1.3, "current along y": 1.3, "current along z": 3.6}, "field along z": {"current along x": 1.8, "current along y": 2.2, "current along z": 2.2}}}, "Fermi_surface": {"r²SCAN": {"rho_lambda_1e-16_ohm_m2": {"along a": 18.7, "along b": 21.4, "along c": 30.9, "mean": 22.6}, "mean_speed_1e5_m_s": 3.24, "ballistic_conductance_1e15_S_m2": {"(001)": 0.268, "(100)": 0.37, "(010)": 0.355, "(110)": 0.346, "(101)": 0.328, "(011)": 0.324, "(111)": 0.33}}, "PBEsol": {"rho_lambda_1e-16_ohm_m2": {"along a": 18.2, "along b": 20.8, "along c": 28.7, "mean": 21.8}, "mean_speed_1e5_m_s": 3.05, "ballistic_conductance_1e15_S_m2": {"(001)": 0.285, "(100)": 0.381, "(010)": 0.366, "(110)": 0.356, "(101)": 0.341, "(011)": 0.337, "(111)": 0.342}}, "LAK": {"rho_lambda_1e-16_ohm_m2": {"along a": 19.7, "along b": 21.3, "along c": 33.0, "mean": 23.4}, "mean_speed_1e5_m_s": 3.3, "ballistic_conductance_1e15_S_m2": {"(001)": 0.253, "(100)": 0.351, "(010)": 0.35, "(110)": 0.34, "(101)": 0.313, "(011)": 0.317, "(111)": 0.323}}, "HSE06": {"rho_lambda_1e-16_ohm_m2": {"along a": 19.3, "along b": 20.3, "along c": 33.7, "mean": 22.9}, "mean_speed_1e5_m_s": 4.08, "ballistic_conductance_1e15_S_m2": {"(001)": 0.25, "(100)": 0.357, "(010)": 0.362, "(110)": 0.349, "(101)": 0.318, "(011)": 0.329, "(111)": 0.332}}, "r²SCAN with spin–orbit coupling": {"rho_lambda_1e-16_ohm_m2": {"along a": 19.1, "along b": 21.9, "along c": 31.7, "mean": 23.2}, "mean_speed_1e5_m_s": 3.14, "ballistic_conductance_1e15_S_m2": {"(001)": 0.26, "(100)": 0.36, "(010)": 0.344, "(110)": 0.34, "(101)": 0.32, "(011)": 0.315, "(111)": 0.324}}}, "at_0_K": {"Hall_coefficient_1e-10_m3_C": {"r²SCAN": {"equal_mean_free_paths": {"field along a": 9.75, "field along b": 4.59, "field along c": 1.3, "mean": 5.21}, "equal_relaxation_times": {"field along a": 8.15, "field along b": 4.13, "field along c": 1.88, "mean": 4.72}}}, "largest_change_of_a_component_with_finer_meshes_and_sheets_in_r²SCAN": {"equal_mean_free_paths": {"1e-10_m3_C": 0.025, "percent_of_the_largest_component": 0.3}, "equal_relaxation_times": {"1e-10_m3_C": 0.008, "percent_of_the_largest_component": 0.1}}}, "copper_calculated_likewise": {"Hall_coefficient_at_295_K_1e-10_m3_C": {"with_the_phonons'_scattering": {"r²SCAN": -0.399, "PBEsol": -0.389, "RPBE": -0.477}, "equal_mean_free_paths": {"r²SCAN": -0.357, "PBEsol": -0.358, "LAK": -0.35, "HSE06": -0.375}, "equal_relaxation_times": {"r²SCAN": -0.452, "PBEsol": -0.453, "LAK": -0.444, "HSE06": -0.472}}, "transverse_magnetoresistance_at_100_T_nm_percent": {"r²SCAN": 0.027, "PBEsol": 0.027, "LAK": 0.027, "HSE06": 0.028}}, "structure_in_r²SCAN": {"conventional_cell": {"lengths_A": [7.8548, 4.7418, 7.23], "angles_deg": [90.0, 90.0, 90.0]}, "primitive_vectors_A": [[7.8548, 0.0, 0.0], [0.0, 4.7418, 0.0], [0.0, 0.0, 7.23]], "fractional_sites": [["La", 0.0353, 0.25, 0.1859], ["La", 0.4647, 0.75, 0.6859], ["La", 0.9647, 0.75, 0.8141], ["La", 0.5353, 0.25, 0.3141], ["Ni", 0.3292, 0.25, 0.9255], ["Ni", 0.1708, 0.75, 0.4255], ["Ni", 0.6708, 0.75, 0.0745], ["Ni", 0.8292, 0.25, 0.5745], ["Sn", 0.1781, 0.25, 0.604], ["Sn", 0.3219, 0.75, 0.104], ["Sn", 0.8219, 0.75, 0.396], ["Sn", 0.6781, 0.25, 0.896]]}, "notes_on_the_results": {"doubts": ["In HSE06 the program warned of a possible lower state, with a gap or unpaired spins, though true metals can get that warning too. None was searched for.", "In r²SCAN its bands' parts of the mean Hall coefficient for equal paths nearly cancel, so unequal scattering could change even its sign."]}, "run_times": ["r²SCAN relaxation of the crystal, with a search for lower electronic states, in our DFT code (12 atoms): 180 s on 32 vCPUs (AMD EPYC).", "r²SCAN Fermi sheets at 295 K, with their orbits in a magnetic field, in our DFT code (12 atoms): 299 s on 16 vCPUs (AMD EPYC).", "r²SCAN Fermi sheets at 0 K, with their orbits in a magnetic field, in our DFT code, 2 runs (12 atoms): 100 to 173 s each on 16 vCPUs (AMD EPYC, Intel Xeon).", "PBEsol Fermi sheets at 295 K, with their orbits in a magnetic field, in our DFT code (12 atoms): 184 s on 16 vCPUs (AMD EPYC).", "LAK Fermi sheets at 295 K, with their orbits in a magnetic field, in our DFT code (12 atoms): 309 s on 16 vCPUs (Intel Xeon).", "HSE06 Fermi sheets at 295 K, with their orbits in a magnetic field, in our DFT code (12 atoms): 414 s on 16 vCPUs (Intel Xeon).", "r²SCAN with spin–orbit coupling Fermi sheets at 295 K, with their orbits in a magnetic field, in our DFT code, in which at least one calculation stopped for want of memory: 665 s on 16 vCPUs (Intel Xeon).", "r²SCAN with spin–orbit coupling Fermi sheets at 295 K, with their orbits in a magnetic field, in our DFT code (12 atoms): 119 s on 16 vCPUs (AMD EPYC).", "r²SCAN with spin–orbit coupling Fermi sheets at 295 K, for the sum over their triangles, in our DFT code (12 atoms): 836 s on 16 vCPUs (AMD EPYC)."]}